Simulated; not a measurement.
{"title": "SiH₄(g) → SiH₃* + H*, at the two atoms of one dimer (bare Si and bare Si) on Si(001)-2×1, with one As atom in the nearest like top site that isn't bonded to the site", "sort": "dissociative adsorption", "process": "epitaxy on Si from the vapour, or its doping, pretreatment or contamination", "equation": "SiH₄(g) → SiH₃* + H*", "surface": "Si(001)-2×1, with one As atom in the nearest like top site that isn't bonded to the site: rows of dimers, eight to a cell. It is clean. The site is the two atoms of one dimer (Si and Si), which are bare. In the equation, * marks a group on the surface.", "molecules": ["silane"], "series": [{"series": "dissociative adsorption, as a guest atom changes (reaction: SiH₄(g) → SiH₃* + H*; crystal: Si; face: (001)-2×1; cover of the other sites: none; at the two atoms of one dimer (bare Si and bare Si))", "what_changes": "a guest atom", "here": "with one As atom in the nearest like top site that isn't bonded to the site"}, {"series": "dissociative adsorption, as the reaction changes (crystal: Si; face: (001)-2×1; cover of the other sites: none; a guest atom: with one As atom in the nearest like top site that isn't bonded to the site; at the two atoms of one dimer (bare Si and bare Si))", "what_changes": "the reaction", "here": "SiH₄(g) → SiH₃* + H*"}], "method": {"slab": "The slab has 7 atomic layers, and was built at the bulk's r²SCAN+rVV10 lattice constants. Its lowest two layers are held, as is the underside's ending of H. The top's reconstruction and cover were chosen, and weren't tested against others. For this record DFT relaxed all but the 64 held atoms of the slab's 144 (Si₁₁₁AsH₃₂), in a periodic cell of 15.37 by 15.37 Å at 90° (2.36 nm²) that is 25 Å high.", "dft": "Plane-wave PAW DFT in our DFT code, with a cutoff of 510 eV (around which the plane waves fade out), the single k-point (0.25, 0.25), Gaussian smearing of 0.02 eV and a dipole correction. Each gas is one molecule in a box, at the same cutoff. Structures were converged on r²SCAN+rVV10's own forces, to 0.03 eV/Å unless a doubt says otherwise, by our optimiser, in which a learned potential only chooses the next point. Each energy is then a single point with a search for lower electronic states, magnetic ones included. The values in HSE06-D3(BJ), rev-vdW-DF2 and RPBE are such single points on r²SCAN+rVV10's structures, and not those methods' own minima or saddles. RPBE has no dispersion term, so can put a state that dispersion binds, as it does a large adsorbed molecule, far too high.", "search": "Paths were searched with the potential PET-MAD (PET-MAD-S 1.6, learned from r²SCAN without spin), with D3(BJ) added. From 2 choices of reacting atoms it relaxed 195 poses with the bonds half made, tried to climb from 10 of them to saddles, and drove the bonds from 36 other starts, and found 19 paths, repeats included. Some of those tries were on this slab with its other bare atoms of group IV capped by H, since the potential can let them catch the fragments. A saddle from there was only a first guess on the bare slab. 2 of the lowest paths were then tried in DFT. The record gives one that runs downhill from the gas if there is one, and otherwise the lowest, preferring those without side reactions. Each saddle has a negative curvature in DFT, and was followed down on both sides. A lower path, or another reaction altogether, may exist. Any barrier between the gas and the path's start wasn't searched for in DFT.", "zero_point_terms": "They are harmonic, from the vibrations of 11 atoms at and around the reacting bonds, with all the others held. Each is for r²SCAN+rVV10's own states, and needn't suit a method whose value is between others.", "warnings": "The optimiser's points go through the program's interface for dynamics, which can warn of a trajectory's energy whenever the search jumps to an unrelated structure. A real change of electronic state at a given structure shows against its single point, and is then listed as a doubt."}, "known_errors": ["This sort of step missed our check against measurements. Against 3 measured activation energies of hydrides' and HCl's sticking on Si(001) and Ge(001), with zero-point terms added and the lowest of our mechanisms for each, r²SCAN+rVV10 was off by 0.33 eV on average (98% of their mean size), and too low in each. On the same structures the error was 0.26 eV (77%) in HSE06-D3(BJ), 0.21 eV (62%) in rev-vdW-DF2, 0.19 eV (57%) in RPBE. An apparent activation energy of sticking is only a rough measure of the saddle's energy from the gas.", "In 94 random steps of this kind, a second search with two to four times the tries found a path more than 0.1 eV lower, or one with no barrier, in 6, where barriers averaged 1.0 eV. Six slower ones hadn't ended, and neither search can find a mechanism that wasn't among its routes.", "On our structures, mostly of non-metals, VASP's single points repeated 133 of r²SCAN+rVV10's barriers to 0.008 eV on average (1% of their mean size), and 159 reaction energies to 0.012 eV (1%). A finer k-mesh moved such values by under 0.01 eV on average (under 1%), and by 0.17 eV at most.", "Energies are electronic ones, extrapolated to no smearing, with no zero-point, thermal or entropy terms and no spin–orbit coupling. They hold for this slab and coverage, and the slab's size wasn't varied for this case."], "reacting_bonds": {"site_and_mechanism": "SiH₃ goes to a surface Si atom and H to the other", "bonds_to_form": ["Si145–Si11", "H146–Si12"], "bonds_to_break": ["Si145–H146"]}, "outcome": "One saddle was found on the path.", "values": [{"quantity": "barrier", "definition": "The energy of the saddle less that of the adsorbed complex. The path itself starts 0.08 eV above the latter, and no barrier between those two was calculated.", "eV": {"r²SCAN+rVV10": 0.31, "HSE06-D3(BJ)": 0.35, "rev-vdW-DF2": 0.38, "RPBE": 0.16}, "agreement": "The slab's 3 methods with dispersion span 0.07 eV, or 23% of r²SCAN+rVV10's value.", "zero_point_term_to_add_eV": {"r²SCAN+rVV10": -0.01}}, {"quantity": "saddle's energy from the gas", "definition": "The energy of the saddle less that of the reactants apart. It's negative where the saddle lies below the gas's level.", "eV": {"r²SCAN+rVV10": -0.13, "HSE06-D3(BJ)": -0.22, "rev-vdW-DF2": -0.02, "RPBE": 0.32}, "agreement": "The slab's 3 methods with dispersion agree on the sign, and span 0.20 eV, or 154% of r²SCAN+rVV10's value. RPBE, without dispersion, has the opposite sign to r²SCAN+rVV10.", "zero_point_term_to_add_eV": {"r²SCAN+rVV10": 0.02}}, {"quantity": "reverse barrier", "definition": "The energy of the saddle less that of the path's end.", "eV": {"r²SCAN+rVV10": 2.19, "HSE06-D3(BJ)": 2.18, "rev-vdW-DF2": 2.07, "RPBE": 2.07}, "agreement": "The slab's 3 methods with dispersion span 0.12 eV, or 5% of r²SCAN+rVV10's value.", "zero_point_term_to_add_eV": {"r²SCAN+rVV10": -0.04}}, {"quantity": "largest rise", "definition": "Each method's own largest rise from one state to a later one, between the reactants and the products, among the states that it calculated. In r²SCAN+rVV10 it's from the adsorbed complex to the saddle.", "eV": {"r²SCAN+rVV10": 0.31, "HSE06-D3(BJ)": 0.35, "rev-vdW-DF2": 0.38, "RPBE": 0.32}, "agreement": "The slab's 3 methods with dispersion span 0.07 eV, or 23% of r²SCAN+rVV10's value.", "zero_point_term_to_add_eV": {"r²SCAN+rVV10": -0.01}}, {"quantity": "adsorption energy", "definition": "The energy of the adsorbed complex less that of the reactants apart. It's negative where the gas binds, before it reacts. Only places near the reacting sites were searched.", "eV": {"r²SCAN+rVV10": -0.44, "HSE06-D3(BJ)": -0.57, "rev-vdW-DF2": -0.39, "RPBE": 0.16}, "agreement": "The slab's 3 methods with dispersion agree on the sign, and span 0.18 eV, or 41% of r²SCAN+rVV10's value. RPBE, without dispersion, has the opposite sign to r²SCAN+rVV10.", "zero_point_term_to_add_eV": {"r²SCAN+rVV10": 0.04}}, {"quantity": "reaction energy", "definition": "The energy of the path's end less that of the reactants apart. It's negative where the step releases energy. The product is the minimum in which this path ends, and may not be the lowest.", "eV": {"r²SCAN+rVV10": -2.32, "HSE06-D3(BJ)": -2.39, "rev-vdW-DF2": -2.09, "RPBE": -1.75}, "agreement": "The slab's 3 methods with dispersion agree on the sign, and span 0.30 eV, or 13% of r²SCAN+rVV10's value. RPBE, without dispersion, has the same sign as r²SCAN+rVV10.", "zero_point_term_to_add_eV": {"r²SCAN+rVV10": 0.06}}], "rate_constants": {"about": "log₁₀ of rates in s⁻¹ over one saddle at one site, by harmonic transition-state theory. Each takes its method's energies, and r²SCAN+rVV10's quantum vibrations of the atoms that the zero-point terms cover, with those under 50 cm⁻¹ raised to that. The spread is that of the methods with dispersion. It isn't the whole error, since tunnelling, other paths, anharmonic motion and the other atoms' entropy are left out. None is given where a barrier is too low for the theory, or from a molecule that the method binds by under 3kT. They haven't been checked against measurements, and aren't rates of growth or etching.", "tables": [{"of": "From the gas over the saddle. It's for a free site and an ideal gas at 1 Torr, and holds while adsorbed molecules mostly desorb again. None is given where they would mostly fill the site.", "rates": [{"celsius": 400, "log10_per_second": {"r²SCAN+rVV10": 3.4, "HSE06-D3(BJ)": 4.0, "rev-vdW-DF2": 2.5, "RPBE": 0.0}, "spread_in_decades": 1.5}, {"celsius": 600, "log10_per_second": {"r²SCAN+rVV10": 3.3, "HSE06-D3(BJ)": 3.8, "rev-vdW-DF2": 2.6, "RPBE": 0.7}, "spread_in_decades": 1.2}, {"celsius": 800, "log10_per_second": {"r²SCAN+rVV10": 3.3, "HSE06-D3(BJ)": 3.7, "rev-vdW-DF2": 2.7, "RPBE": 1.2}, "spread_in_decades": 1.0}, {"celsius": 1000, "log10_per_second": {"r²SCAN+rVV10": 3.3, "HSE06-D3(BJ)": 3.7, "rev-vdW-DF2": 2.9, "RPBE": 1.5}, "spread_in_decades": 0.8}]}, {"of": "From the adsorbed complex over the saddle. The molecule can desorb instead, so this doesn't rank gases by how readily they react.", "rates": [{"celsius": 400, "log10_per_second": {"r²SCAN+rVV10": 9.9, "HSE06-D3(BJ)": 9.6, "rev-vdW-DF2": 9.4, "RPBE": null}, "spread_in_decades": 0.5}, {"celsius": 600, "log10_per_second": {"r²SCAN+rVV10": 10.4, "HSE06-D3(BJ)": 10.2, "rev-vdW-DF2": 10.0, "RPBE": null}, "spread_in_decades": 0.4}, {"celsius": 800, "log10_per_second": {"r²SCAN+rVV10": 10.7, "HSE06-D3(BJ)": 10.5, "rev-vdW-DF2": 10.4, "RPBE": null}, "spread_in_decades": 0.3}, {"celsius": 1000, "log10_per_second": {"r²SCAN+rVV10": 11.0, "HSE06-D3(BJ)": 10.8, "rev-vdW-DF2": 10.7, "RPBE": null}, "spread_in_decades": 0.3}]}, {"of": "Backwards from the path's end over the saddle.", "rates": [{"celsius": 400, "log10_per_second": {"r²SCAN+rVV10": -3.6, "HSE06-D3(BJ)": -3.5, "rev-vdW-DF2": -2.7, "RPBE": -2.6}, "spread_in_decades": 0.9}, {"celsius": 600, "log10_per_second": {"r²SCAN+rVV10": 0.2, "HSE06-D3(BJ)": 0.2, "rev-vdW-DF2": 0.8, "RPBE": 0.9}, "spread_in_decades": 0.6}, {"celsius": 800, "log10_per_second": {"r²SCAN+rVV10": 2.5, "HSE06-D3(BJ)": 2.6, "rev-vdW-DF2": 3.0, "RPBE": 3.1}, "spread_in_decades": 0.5}, {"celsius": 1000, "log10_per_second": {"r²SCAN+rVV10": 4.1, "HSE06-D3(BJ)": 4.2, "rev-vdW-DF2": 4.6, "RPBE": 4.6}, "spread_in_decades": 0.5}]}]}, "notes": ["HSE06-D3(BJ)'s values are less sure, since the program warned of the surface before the step, the saddle, the path's end and the adsorbed complex (dispersion reference change)."], "states": {"about": "All of these are r²SCAN+rVV10's, unless a key names another method. An atom's number is its place in the cell, and a bonded neighbour is any atom within about 1.3 times the sum of the covalent radii, which at a saddle can be a mere contact. Energies count from the surface before the step, with any arriving gas far away. An imaginary wavenumber is from DFT's curvature along a direction that the optimiser's model gave, so its size is a lower limit. Stiff vibrations are the harmonic ones above 1300 cm⁻¹, of the atoms around the reacting bonds alone. Bader's charges are left out where their basins were doubtful, and on a slab with covalent bonds between like atoms, where their signs can mislead. Löwdin's are on another scale, and are too positive by the electrons that their orbitals miss, as their mean shows. Atoms' moments are Hirshfeld's. A slab's gap and edges are those of the whole thin slab at its k-points, surface states and underside included, so they aren't the material's own. Those points omit Γ, so they can overstate even the slab's gap, and serve only to compare states. Where a molecule has no bound empty level, its LUMO is a state of its box. The dipole is the whole cell's, and is positive where its positive end is on top.", "in_order": [{"state": "the surface before the step", "is": "a minimum", "bonded_neighbours_Å": {"Si11": "Si12 2.31, Si27 2.38, Si23 2.39", "Si12": "Si11 2.31, Si24 2.33, Si28 2.33"}, "loewdin_charges_e": {"Si11": -0.13, "Si12": 0.23, "mean of all atoms": 0.04}, "moments_muB": {"cell": 1.0, "Si8": 0.56}, "gap_eV": {"r²SCAN+rVV10": 0.6, "HSE06-D3(BJ)": 0.95}, "band_edges_from_the_vacuum_eV": {"r²SCAN+rVV10": {"highest_filled": -5.32, "lowest_empty": -4.72}, "HSE06-D3(BJ)": {"highest_filled": -5.47, "lowest_empty": -4.52}}, "dipole_e_Å": -0.33}, {"state": "the arriving gas", "is": "a molecule of SiH₄", "lengths_Å": {"Si145–H146": 1.48}, "stiff_vibrations_per_cm": [2237, 2242, 2243, 2244], "bonded_neighbours_Å": {"Si145": "H148 1.48, H147 1.48, H146 1.48, H149 1.48", "H146": "Si145 1.48"}, "loewdin_charges_e": {"Si145": 0.56, "H146": -0.08, "mean of all atoms": 0.05}, "homo_lumo_gap_eV": {"r²SCAN+rVV10": 8.81, "HSE06-D3(BJ)": 9.0}}, {"state": "the adsorbed complex", "is": "a minimum off the path, the lowest that was found with the gas whole, which may lie at another site", "energy_eV": -0.44, "lengths_Å": {"Si145–H146": 1.47, "H149–Si10": 1.8, "Si145–Si10": 2.99}, "stiff_vibrations_per_cm": [1766, 2240, 2273, 2290], "bonded_neighbours_Å": {"Si10": "H149 1.80, Si26 2.35, Si22 2.35, Si9 2.40", "Si145": "H147 1.47, H146 1.47, H148 1.48, H149 1.56", "H146": "Si145 1.47", "H149": "Si145 1.56, Si10 1.80"}, "loewdin_charges_e": {"Si10": 0.24, "Si145": 0.66, "H146": -0.06, "H149": -0.07, "mean of all atoms": 0.04}, "moments_muB": {"cell": 1.0, "Si8": 0.56}, "gap_eV": {"r²SCAN+rVV10": 0.69, "HSE06-D3(BJ)": 1.04}, "dipole_e_Å": -0.05, "other_bonds_since_the_reactants": "Si10–H149 formed"}, {"state": "the path's start", "is": "a minimum", "energy_eV": -0.36, "lengths_Å": {"Si145–Si11": 3.66, "H146–Si12": 1.82, "Si145–H146": 1.55}}, {"state": "the saddle", "is": "a saddle", "energy_eV": -0.13, "lengths_Å": {"Si145–Si11": 2.84, "H146–Si12": 1.6, "Si145–H146": 1.71}, "angles_deg": {"H146–Si145–Si11": 82, "Si145–H146–Si12": 115}, "imaginary_wavenumber_per_cm": 178, "stiff_vibrations_per_cm": [1716, 2132, 2218, 2258], "bonded_neighbours_Å": {"Si11": "Si27 2.38, Si23 2.38, Si12 2.39, Si145 2.84", "Si12": "H146 1.60, Si24 2.35, Si28 2.35, Si11 2.39, Si145 2.79", "Si145": "H149 1.48, H148 1.48, H147 1.50, H146 1.71, Si12 2.79, Si11 2.84", "H146": "Si12 1.60, Si145 1.71"}, "loewdin_charges_e": {"Si11": -0.19, "Si12": 0.22, "Si145": 0.64, "H146": -0.05, "mean of all atoms": 0.04}, "moments_muB": {"cell": 1.0, "Si8": 0.57}, "gap_eV": {"r²SCAN+rVV10": 0.63, "HSE06-D3(BJ)": 1.0}, "dipole_e_Å": -0.1}, {"state": "the path's end", "is": "a minimum", "energy_eV": -2.32, "lengths_Å": {"Si145–Si11": 2.34, "H146–Si12": 1.49, "Si145–H146": 3.99}, "stiff_vibrations_per_cm": [2160, 2190, 2208, 2221], "bonded_neighbours_Å": {"Si11": "Si145 2.34, Si27 2.36, Si23 2.37, Si12 2.41", "Si12": "H146 1.49, Si24 2.36, Si28 2.36, Si11 2.41", "Si145": "H149 1.48, H147 1.49, H148 1.49, Si11 2.34", "H146": "Si12 1.49"}, "loewdin_charges_e": {"Si11": 0.01, "Si12": 0.16, "Si145": 0.42, "H146": -0.04, "mean of all atoms": 0.04}, "moments_muB": {"cell": 1.0, "Si8": 0.58}, "gap_eV": {"r²SCAN+rVV10": 0.62, "HSE06-D3(BJ)": 0.99}, "dipole_e_Å": -0.23}]}, "structures": {"about": "Positions in Å of the reacting groups and the atoms that hold them, with the vacuum along +z. The slab is periodic in its plane, so two bonded atoms may be printed a cell apart. The minima and saddles are r²SCAN+rVV10's.", "the path's start": "Si11 8.25 7.64 15.26; Si12 10.55 7.72 14.66; Si23 7.84 5.80 13.78; Si24 11.41 5.74 13.74; Si27 7.79 9.48 13.81; Si28 11.40 9.72 13.78; Si145 10.99 7.62 17.68; H146 11.49 7.75 16.22; H147 12.26 7.63 18.44; H148 10.16 8.81 17.95; H149 10.28 6.34 17.77", "the saddle": "Si11 8.29 7.64 15.17; Si12 10.63 7.71 14.73; Si23 7.83 5.76 13.77; Si24 11.41 5.73 13.73; Si27 7.78 9.51 13.80; Si28 11.40 9.72 13.78; Si145 9.98 7.74 17.44; H146 11.18 7.70 16.23; H147 11.22 7.84 18.27; H148 9.23 8.98 17.74; H149 9.39 6.42 17.76", "the path's end": "Si11 8.41 7.65 15.00; Si12 10.81 7.70 14.99; Si23 7.83 5.73 13.74; Si24 11.41 5.79 13.76; Si27 7.79 9.56 13.74; Si28 11.40 9.66 13.81; Si145 7.41 7.74 17.10; H146 11.34 7.67 16.39; H147 7.77 9.01 17.78; H148 5.93 7.70 16.92; H149 7.82 6.59 17.95"}, "run_times": ["relaxations with the learned potential PET-MAD and D3(BJ) (144 atoms): 76 s on 8 vCPUs (Intel Xeon).", "r²SCAN+rVV10 relaxation in our DFT code, with the learned potential PET-MAD choosing the steps, 7 runs (144 to 149 atoms): 300 to 982 s each on 16 vCPUs (AMD EPYC, Intel Xeon).", "r²SCAN+rVV10 single point in our DFT code, with a search for lower electronic states, 10 runs (144 to 149 atoms): 158 to 590 s each on 16 vCPUs (AMD EPYC, Intel Xeon).", "search for the step's paths with the learned potential PET-MAD and D3(BJ), 2 runs (149 to 162 atoms): 811 to 6,651 s each on 16 vCPUs (Intel Xeon).", "r²SCAN+rVV10 relaxation of a molecule in our DFT code, with the learned potential PET-MAD choosing the steps (5 atoms): 19 s on 8 vCPUs (AMD EPYC).", "r²SCAN+rVV10 single point of a molecule in our DFT code, with a search for lower electronic states (5 atoms): 20 s on 8 vCPUs (AMD EPYC).", "r²SCAN+rVV10 search for saddles and their ends in our DFT code, with the learned potential PET-MAD choosing the steps (149 atoms): 2,766 s on 16 vCPUs (Intel Xeon).", "rev-vdW-DF2 single point of a molecule in our DFT code, with a search for lower electronic states (5 atoms): 10 s on 8 vCPUs (AMD EPYC).", "RPBE single point of a molecule in our DFT code, with a search for lower electronic states (5 atoms): 6 s on 8 vCPUs (AMD EPYC).", "HSE06-D3(BJ) single point of a molecule in our DFT code, with a search for lower electronic states (5 atoms): 15 s on 8 vCPUs (AMD EPYC).", "rev-vdW-DF2 single point in our DFT code, with a search for lower electronic states (144 atoms): 174 s on 16 vCPUs (AMD EPYC).", "RPBE single point in our DFT code, with a search for lower electronic states (144 atoms): 87 s on 16 vCPUs (AMD EPYC).", "HSE06-D3(BJ) single point in our DFT code, with a search for lower electronic states (144 atoms): 24 s on one H200.", "rev-vdW-DF2 single points on 3 structures in our DFT code, with a search for lower electronic states (149 atoms): 830 s on 16 vCPUs (Intel Xeon).", "RPBE single points on 3 structures in our DFT code, with a search for lower electronic states (149 atoms): 311 s on 16 vCPUs (AMD EPYC).", "HSE06-D3(BJ) single points on 3 structures in our DFT code, with a search for lower electronic states (149 atoms): 58 s on one H200.", "r²SCAN+rVV10 force constants by finite differences in our DFT code, 4 runs (144 to 149 atoms): 1,019 to 2,777 s each on 16 vCPUs (AMD EPYC, Intel Xeon).", "r²SCAN+rVV10 force constants by finite differences in our DFT code (5 atoms): 48 s on 8 vCPUs (AMD EPYC)."]}